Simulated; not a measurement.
{"formula": "Ti3O5F", "space_group": "P-1", "property": "effective masses", "method": {"name": "r²SCAN+U without spin–orbit coupling or phonons, as the bare bands' conductivity masses, averaged over each edge's carriers at 300 K", "program": "The DFT code and BoltzTraP2 26.3.1"}, "notes": ["A carrier's mass is the harmonic mean over directions.", "The distance to the next band is the least at one k-point, among the states within 0.1 eV of the edge.", "A density-of-states mass is that of one band with both spins which would hold as many carriers.", "The moments are held in their order, which a real crystal may have lost at 300 K. Another order, even of nearly the same energy, can halve or double a heavy mass.", "Values are capped at 50 mₑ. A heavier mass is only rough, and the interpolation's noise can make it far too light.", "These masses can depend strongly on the U, and with the same U two codes differed by a quarter in one of our tests. Real carriers in such a crystal may hop as small polarons, which are left out.", "Coordinates of k are in the reciprocal axes of the conventional cell.", "The remaining notes are on the crystal's structure and ground state.", "The crystal's structure is within 0.1 Å of space group C2/m.", "r²SCAN+U can choose the wrong magnetic order, or give one to a crystal that really has none.", "A U can give moments to a compound with one d electron that really has none, as it does the metal SrVO₃, and VO₂, whose ions really pair.", "With a U, an order of the d orbitals can distort a crystal far more than it really does."], "caution": "Some of these results are doubtful; see the notes after them.", "values": {"electron_mass_mₑ": 2.9, "electron_masses_by_direction_mₑ": {"at 6° from [10−1]": 1.3, "at 20° from [1−11]": 5.2, "at 10° from b": 12}, "electron_density_of_states_mass_mₑ": 4.5, "effective_density_of_conduction_states_at_300_K_per_cm3": 2.4e+20, "conduction_bottom_at": "zone-boundary point k = (0.5, 0, 0)", "distance_to_the_next_conduction_band_of_its_spin_eV": 0.05, "distance_to_the_conduction_bottom_of_the_other_spin_eV": 0.06, "hole_mass_mₑ": 4.5, "hole_masses_by_direction_mₑ": {"at 2° from [01−1]": 2.3, "at 17° from [011]": 4.7, "at 2° from the normal to the bc plane": "over 50"}, "hole_density_of_states_mass_mₑ": 3.8, "effective_density_of_valence_states_at_300_K_per_cm3": 1.9e+20, "valence_top_at": "zone-boundary point k = (0, 0.5, 0.5)", "distance_to_the_next_valence_band_of_its_spin_eV": 0.27, "distance_to_the_valence_top_of_the_other_spin_eV": 2.22}, "structure": {"cell": {"a": 5.543, "b": 5.564, "c": 7.338, "alpha": 71.07, "beta": 70.71, "gamma": 70.85}, "sites": [["Ti", "1a", 0, 0, 0], ["Ti", "1b", 0, 0, 0.5], ["Ti", "2i", 0.3256, 0.329, 0.1569], ["Ti", "2i", 0.3528, 0.3539, 0.6772], ["O", "2i", 0.0266, 0.6246, 0.677], ["O", "2i", 0.2437, 0.2372, 0.9602], ["O", "2i", 0.3029, 0.6944, 0.0007], ["O", "2i", 0.3641, 0.9751, 0.3276], ["O", "2i", 0.435, 0.4325, 0.3747], ["F", "2i", 0.1135, 0.1072, 0.6953]], "relaxed_in": "r²SCAN+U (U = 1.4 eV on Ti)", "starting_structure": "a calculated one from the Alexandria database"}, "ground_state": {"method": "r²SCAN+U", "program": "dft", "energy_above_hull_meV_per_atom": 20, "magnetic_order": "ferromagnetic", "kind_of_order_is_decided_in_this_method": false}, "notes_on_the_results": {"notes": ["Holes, whose edge lies at the zone-boundary point k = (0, 0.5, 0.5): 2.29 mₑ at 2° from [01−1], 4.66 at 17° from [011] and 65 at 2° from the normal to the bc plane, with a harmonic mean of 4.50. Their density-of-states mass, that of one band with both spins which would hold as many carriers as all their valleys do, is 3.81 mₑ. At the edge's own wavevector, the next band of its spin lies 0.38 eV lower. Among the states within 0.1 eV of the edge, that vertical distance falls to about 0.27 eV. The other spin's edge lies about 2.22 eV lower.", "HSE06 puts the conduction bottom near k = (0.56, 0.3, −0.03), so the electrons' masses may differ from these.", "The gap of these bands, 0.72 eV, is well under HSE06's, 1.51, but HSE06 can overstate the gaps of such compounds, so either may be the nearer.", "The remaining notes are on the crystal's structure and ground state.", "The crystal's relaxation began in space group C2/m with 18 atoms in the primitive cell, and didn't keep that symmetry.", "The crystal lies 20 meV per atom above another structure of this formula, one built by analogy with a form of V₃O₅F, in space group Pmn2_1.", "The magnetic order is undecided, since the lowest states are too close to rank with confidence.", "The gap depends on the order: in r²SCAN+U and on the same k-points, another state, with opposed spins and no net moment, has a gap that is 0.15 eV wider."], "on_the_method": {"known_error": "We have no test on magnets or on bands as narrow as its holes', whose masses depend strongly on the functional and the U, and whose real carriers often hop as small polarons."}}, "run_times": {"this_property": ["r²SCAN+U single point with band energies, 5 runs (18 atoms, 256 k-points, spin-polarised): from 34 s (bands at 262 k-points) to 58 s (bands at 320 k-points) on 16 vCPUs (AMD EPYC), summing to 4.1 min.", "BoltzTraP2, band interpolation and Boltzmann transport (18 atoms, 11 bands, 684 irreducible k-points): 19 s on 4 vCPUs (AMD EPYC).", "Together these used 67 vCPU-minutes."]}}